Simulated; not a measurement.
{"subject": "Diffusion of Pd in place of Ru, with one Ru vacancy, along the Σ5 (310)[001] symmetric tilt boundary of RuAl (CsCl type)", "series": ["Vacancies, alone or with a guest, diffusing along the Σ5 (310)[001] symmetric tilt boundary of RuAl (CsCl type), in which the moving element changes", "Diffusion of Pd in place of Ru, with one Ru vacancy, along grain boundaries of RuAl (CsCl type), in which the boundary changes"], "method": "Plane-wave PAW r²SCAN, at a cutoff of 450 eV, with no spin–orbit coupling, zero-point energy, tunnelling or entropy. The periodic cell has 156 sites and one defect, 8.9 Å from its images. Its size is fixed, as are the atoms at its second boundary, 12.5 Å away. The perfect crystal's cell has 128 sites, and meshes that are about as dense. A learned potential proposed the defect's forms and the hops between them, some of several atoms at once, within about 4.5 Å of the boundary. An optimiser of ours then relaxed on r²SCAN's forces the forms that might be lowest, and the forms and saddles of the lowest routes, aiming at 0.03 eV/Å, on 4 k-points and with a Gaussian smearing of 0.25 eV. Those runs had no spin. It passed by those of the host's hops that the potential, corrected by the case's DFT results, put about 0.3 eV or more under their route's top. For some lesser hop it found only a path that stays under the route's top, and no saddle. Hops in which atoms pass from site to site in a ring round the cell, or that take an antisite about half its width from the rest of the defect, were left out. Each relaxed hop was traced from end to end, in steps that move no atom by more than about 1 Å, so a short one may have no points but its ends and its top. No frequencies were calculated. Each energy is a single point on 26 k-points, with a search for lower electronic states, extrapolated from a smearing of 0.15 eV. There the program solves a few k-points and interpolates to the rest, and the search's trials take a coarser mesh. The other methods are such single points on r²SCAN's deciding structures, on 26 k-points, scaled to their own volume of RuAl: PBEsol (360 eV, lengths × 0.9975) and RPBE (360 eV, lengths × 1.0131). Lengths, charges and moments are r²SCAN's. A route is a chain of hops that carries Pd on without end, at least partly along the named direction, and its migration barrier is its highest point over that defect's lowest form. A guest and its vacancy or extra atom travel together, within about half the cell's width, so routes on which they part are left out. Of the host's atoms only Ru was sent from site to site, so forms and routes with antisites weren't sought, though any that turned up count. They could raise or lower the barrier. Each migration barrier counts from the lowest state in its own cell, so where the boundary binds the mover it can have a higher one than the crystal and still carry more.", "known_errors": "In random cases without a gap, a second search, twice as hard and on another potential, changed the easiest direction's value by 0.03 eV on average (2% of the mean value), and by over 0.1 eV in 4 of 32, and the other direction's by 0.02 eV on average (1% of the mean value), and by over 0.1 eV in 3 of 32. In tests, mostly of metals' grain boundaries, a new search in a cell of about twice the area changed the easiest direction's value by 0.15 eV on average (8% of the mean value), and by over 0.1 eV in 7 of 12, and the other direction's by 0.13 eV on average (6% of the mean value), and by over 0.1 eV in 3 of 11. One ordered boundary or interface at 0 K isn't a real one, which is more disordered and has many routes. ", "lab_check": "Too few measurements could be compared to pass or fail our migration barriers in conducting compounds. The mean error of r²SCAN was 1.56 eV for 3 loosely measured activation energies of guests in films of TiN (205% of their size, with all of ours too high). Such measurements disagree widely, and a film may have open gaps between its grains.", "clean_boundary": {"method": "r²SCAN", "crystal": "CsCl type", "sigma": 5, "disorientation_deg": 36.87, "energy_J_m2": 1.424, "excess_volume_A": 0.25, "work_of_separation_J_m2": 3.66, "roomiest_hole_radius_A": 2.05, "roomiest_hole_radius_in_the_bulk_A": 1.67, "repeat_in_coincidence_cells": 1, "found_by": "A search of 759 trials on interatomic potentials, ranked by the learned PET-MAD, varied the grains' slide, the boundary's number of atoms and its repeat, at the crystal's composition. r²SCAN relaxed the lowest candidates, and this is the lowest of those that ended soundly, or the simplest that ties with it."}, "in_the_perfect_crystal": [{"defect": "Pd in place of Ru, with one Ru vacancy", "searched": {"PET-MAD": {"starts": 20, "forms": 5, "paths": 8}, "r²SCAN": {"forms": 6, "paths": 7, "further_tops_looked_at": 1}}, "forms": [{"form": "A", "Pd": {"neighbours_A": {"Al": [2.64, 2.64, 2.64, 2.64, 2.64, 2.64, 2.64, 2.64], "Ru": [2.94, 2.94, 2.94, 2.94, 2.98]}, "next_atom_beyond_those_A": 4.21, "Voronoi_volume_A3": 14.2, "from_the_nearest_Ru_site_A": 0.0, "Bader_charge_e": -1.64}, "emptiest_Ru_site_before_it_was_emptied": {"neighbours_A": {"Al": [2.58, 2.58, 2.58, 2.58, 2.58, 2.58, 2.58, 2.58], "Ru": [2.98, 2.98, 2.98, 2.98, 2.98, 2.98]}, "next_atom_beyond_those_A": 4.22, "Voronoi_volume_A3": 13.3}, "nearest_atom_to_that_site_now_A": 2.6, "Pd_to_that_A": 2.98, "over_the_lowest_form_eV": {"r²SCAN": 0.0}}, {"form": "B", "Pd": {"neighbours_A": {"Al": [2.63, 2.63, 2.63, 2.63, 2.63, 2.64, 2.64, 2.64], "Ru": [2.96, 2.96, 2.97, 2.97, 2.97, 2.97]}, "next_atom_beyond_those_A": 4.22, "Voronoi_volume_A3": 13.8, "from_the_nearest_Ru_site_A": 0.0, "Bader_charge_e": -1.58}, "emptiest_Ru_site_before_it_was_emptied": {"neighbours_A": {"Al": [2.58, 2.58, 2.58, 2.58, 2.58, 2.58, 2.58, 2.58], "Ru": [2.98, 2.98, 2.98, 2.98, 2.98, 2.98]}, "next_atom_beyond_those_A": 4.22, "Voronoi_volume_A3": 13.3}, "nearest_atom_to_that_site_now_A": 2.6, "Pd_to_that_A": 6.67, "over_the_lowest_form_eV": {"r²SCAN": 0.05}}, {"form": "C", "Pd": {"neighbours_A": {"Al": [2.63, 2.64, 2.64, 2.64, 2.64, 2.64, 2.64, 2.64], "Ru": [2.96, 2.96, 2.96, 2.96, 2.96, 2.96]}, "next_atom_beyond_those_A": 4.22, "Voronoi_volume_A3": 13.8, "from_the_nearest_Ru_site_A": 0.0, "Bader_charge_e": -1.57}, "emptiest_Ru_site_before_it_was_emptied": {"neighbours_A": {"Al": [2.58, 2.58, 2.58, 2.58, 2.58, 2.58, 2.58, 2.58], "Ru": [2.98, 2.98, 2.98, 2.98, 2.98, 2.98]}, "next_atom_beyond_those_A": 4.22, "Voronoi_volume_A3": 13.3}, "nearest_atom_to_that_site_now_A": 2.6, "Pd_to_that_A": 7.31, "over_the_lowest_form_eV": {"r²SCAN": 0.06}}, {"form": "D", "Pd": {"neighbours_A": {"Al": [2.62, 2.63, 2.63, 2.64, 2.64, 2.64, 2.64, 2.64], "Ru": [2.95, 2.95, 2.96, 2.97, 2.97, 2.97]}, "next_atom_beyond_those_A": 4.21, "Voronoi_volume_A3": 13.8, "from_the_nearest_Ru_site_A": 0.01, "Bader_charge_e": -1.57}, "emptiest_Ru_site_before_it_was_emptied": {"neighbours_A": {"Al": [2.58, 2.58, 2.58, 2.58, 2.58, 2.58, 2.58, 2.58], "Ru": [2.98, 2.98, 2.98, 2.98, 2.98, 2.98]}, "next_atom_beyond_those_A": 4.22, "Voronoi_volume_A3": 13.3}, "nearest_atom_to_that_site_now_A": 2.58, "Pd_to_that_A": 4.21, "over_the_lowest_form_eV": {"r²SCAN": 0.08}}], "main_hops": [{"hop": 1, "between_forms": ["A", "A"], "atoms_that_move_A": [["Pd", 2.98]], "Pd_at_the_top": {"neighbours_A": {"Al": [2.4, 2.4, 2.4, 2.4]}, "next_atom_beyond_those_A": 3.29, "Voronoi_volume_A3": 18.1, "Bader_charge_e": -1.35}, "top_over_its_two_ends_eV": {"r²SCAN": [1.82, 1.82]}, "top_over_the_lowest_form_eV": {"r²SCAN": 1.82}}, {"hop": 2, "between_forms": ["B", "C"], "atoms_that_move_A": [["Ru", 2.97]], "Ru_at_the_top": {"neighbours_A": {"Al": [2.38, 2.38, 2.38, 2.38]}, "next_atom_beyond_those_A": 3.29, "Voronoi_volume_A3": 17.7, "Bader_charge_e": -1.57}, "top_over_its_two_ends_eV": {"r²SCAN": [2.09, 2.09]}, "top_over_the_lowest_form_eV": {"r²SCAN": 2.14}}, {"hop": 3, "between_forms": ["D", "B"], "atoms_that_move_A": [["Ru", 2.96]], "Ru_at_the_top": {"neighbours_A": {"Al": [2.38, 2.38, 2.38, 2.38]}, "next_atom_beyond_those_A": 3.28, "Voronoi_volume_A3": 17.7, "Bader_charge_e": -1.57}, "top_over_its_two_ends_eV": {"r²SCAN": [2.07, 2.1]}, "top_over_the_lowest_form_eV": {"r²SCAN": 2.15}}, {"hop": 4, "between_forms": ["A", "D"], "atoms_that_move_A": [["Ru", 2.95]], "Ru_at_the_top": {"neighbours_A": {"Al": [2.38, 2.38, 2.39, 2.39]}, "next_atom_beyond_those_A": 3.27, "Voronoi_volume_A3": 17.7, "Bader_charge_e": -1.58}, "top_over_its_two_ends_eV": {"r²SCAN": [2.23, 2.15]}, "top_over_the_lowest_form_eV": {"r²SCAN": 2.23}}], "lowest_route_in_any_direction": {"hops_in_a_repeat": 9, "repeat_A": 2.98, "highest_hop": 4, "migration_barrier_eV": {"r²SCAN": 2.23, "PBEsol": 2.3, "RPBE": 2.06}}}], "at_the_boundary": [{"defect": "Pd in place of Ru, with one Ru vacancy", "searched": {"PET-MAD": {"starts": 158, "forms": 178, "paths": 461}, "r²SCAN": {"forms": 37, "paths": 28, "further_tops_looked_at": 9}}, "forms": [{"form": "A", "Pd": {"height_A": 4.47, "neighbours_A": {"Al": [2.59, 2.63, 2.63, 2.63, 2.64, 2.64, 2.67, 2.75], "Ru": [2.88, 2.93, 2.96, 2.98, 2.99, 3.02]}, "next_atom_beyond_those_A": 4.11, "Voronoi_volume_A3": 13.9, "from_the_nearest_Ru_site_A": 0.07, "Bader_charge_e": -1.5}, "emptiest_Ru_site_before_it_was_emptied": {"height_A": 0.3, "neighbours_A": {"Al": [2.41, 2.44, 2.7], "Ru": [2.57, 2.57, 2.77, 2.77, 2.98, 2.98]}, "next_atom_beyond_those_A": 3.18, "Voronoi_volume_A3": 15.1}, "nearest_atom_to_that_site_now_A": 2.09, "Pd_to_that_A": 5.01, "over_the_lowest_form_eV": {"r²SCAN": 0.0}}, {"form": "B", "Pd": {"height_A": 4.5, "neighbours_A": {"Al": [2.61, 2.61, 2.63, 2.63, 2.64, 2.64, 2.67, 2.78], "Ru": [2.85, 2.88, 2.94, 2.99, 3.0, 3.01]}, "next_atom_beyond_those_A": 4.15, "Voronoi_volume_A3": 13.9, "from_the_nearest_Ru_site_A": 0.02, "Bader_charge_e": -1.49}, "emptiest_Ru_site_before_it_was_emptied": {"height_A": 1.69, "neighbours_A": {"Al": [2.5, 2.5, 2.54, 2.54, 2.68, 2.68], "Ru": [2.57, 2.57, 2.9, 2.96, 2.98, 2.98, 3.08]}, "next_atom_beyond_those_A": 3.55, "Voronoi_volume_A3": 13.3}, "nearest_atom_to_that_site_now_A": 2.25, "Pd_to_that_A": 4.17, "over_the_lowest_form_eV": {"r²SCAN": 0.58}}, {"form": "C", "Pd": {"height_A": 4.54, "neighbours_A": {"Al": [2.59, 2.61, 2.63, 2.63, 2.64, 2.65, 2.66, 2.69], "Ru": [2.86, 2.9, 2.95, 2.97, 2.99]}, "next_atom_beyond_those_A": 4.16, "Voronoi_volume_A3": 14.1, "from_the_nearest_Ru_site_A": 0.05, "Bader_charge_e": -1.61}, "emptiest_Ru_site_before_it_was_emptied": {"height_A": 4.49, "neighbours_A": {"Al": [2.57, 2.57, 2.57, 2.57, 2.59, 2.59, 2.59, 2.59], "Ru": [2.9, 2.93, 2.98, 2.98, 3.02, 3.06]}, "next_atom_beyond_those_A": 4.16, "Voronoi_volume_A3": 13.2}, "nearest_atom_to_that_site_now_A": 2.56, "Pd_to_that_A": 2.97, "over_the_lowest_form_eV": {"r²SCAN": 0.83}}, {"form": "D", "Pd": {"height_A": 3.66, "neighbours_A": {"Al": [2.46, 2.49, 2.59, 2.61, 2.62, 2.63, 2.65, 2.68], "Ru": [2.88, 2.89, 2.99, 3.02, 3.11]}, "next_atom_beyond_those_A": 4.14, "Voronoi_volume_A3": 13.5, "from_the_nearest_Ru_site_A": 0.04, "Bader_charge_e": -1.97}, "emptiest_Ru_site_before_it_was_emptied": {"height_A": 3.68, "neighbours_A": {"Al": [2.44, 2.44, 2.55, 2.55, 2.58, 2.58, 2.58, 2.58]}, "next_atom_beyond_those_A": 2.9, "Voronoi_volume_A3": 12.8}, "nearest_atom_to_that_site_now_A": 2.28, "Pd_to_that_A": 2.96, "over_the_lowest_form_eV": {"r²SCAN": 1.02}}, {"form": "E", "Pd": {"height_A": 3.67, "neighbours_A": {"Al": [2.49, 2.5, 2.6, 2.63, 2.63, 2.64, 2.65, 2.65], "Ru": [2.9, 2.91, 2.96, 2.97, 3.02, 3.17]}, "next_atom_beyond_those_A": 4.16, "Voronoi_volume_A3": 13.4, "from_the_nearest_Ru_site_A": 0.03, "Bader_charge_e": -1.76}, "emptiest_Ru_site_before_it_was_emptied": {"height_A": 2.54, "neighbours_A": {"Al": [2.52, 2.52, 2.54, 2.54, 2.61, 2.61, 2.66, 2.66], "Ru": [2.98, 2.98, 3.08, 3.08, 3.09]}, "next_atom_beyond_those_A": 3.63, "Voronoi_volume_A3": 13.9}, "nearest_atom_to_that_site_now_A": 2.37, "Pd_to_that_A": 4.27, "over_the_lowest_form_eV": {"r²SCAN": 1.08}}, {"form": "F", "Pd": {"height_A": 1.22, "neighbours_A": {"Al": [2.59, 2.59, 2.64, 2.64, 2.67, 2.67, 2.73, 2.73], "Ru": [2.94, 2.94, 3.02, 3.15, 3.27, 3.27]}, "next_atom_beyond_those_A": 3.66, "Voronoi_volume_A3": 14.7, "from_the_nearest_Ru_site_A": 0.08, "Bader_charge_e": -1.61}, "emptiest_Ru_site_before_it_was_emptied": {"height_A": 2.54, "neighbours_A": {"Al": [2.52, 2.52, 2.54, 2.54, 2.61, 2.61, 2.66, 2.66], "Ru": [2.98, 2.98, 3.08, 3.08, 3.09]}, "next_atom_beyond_those_A": 3.63, "Voronoi_volume_A3": 13.9}, "nearest_atom_to_that_site_now_A": 2.41, "Pd_to_that_A": 3.85, "over_the_lowest_form_eV": {"r²SCAN": 1.14}}, {"form": "G", "Pd": {"height_A": 2.59, "neighbours_A": {"Al": [2.58, 2.58, 2.61, 2.61, 2.63, 2.63, 2.7, 2.7], "Ru": [2.94, 2.94, 3.03, 3.05, 3.05]}, "next_atom_beyond_those_A": 3.74, "Voronoi_volume_A3": 14.3, "from_the_nearest_Ru_site_A": 0.08, "Bader_charge_e": -1.73}, "emptiest_Ru_site_before_it_was_emptied": {"height_A": 1.16, "neighbours_A": {"Al": [2.53, 2.53, 2.59, 2.59, 2.61, 2.61, 2.73, 2.73], "Ru": [2.98, 2.98, 3.1, 3.21, 3.22, 3.22]}, "next_atom_beyond_those_A": 3.55, "Voronoi_volume_A3": 14.3}, "nearest_atom_to_that_site_now_A": 2.44, "Pd_to_that_A": 3.84, "over_the_lowest_form_eV": {"r²SCAN": 1.21}}], "main_hops": [{"hop": 1, "between_forms": ["C", "C"], "atoms_that_move_A": [["Pd", 2.96]], "Pd_at_the_top": {"height_A": 4.46, "neighbours_A": {"Al": [2.39, 2.4, 2.4, 2.42]}, "next_atom_beyond_those_A": 3.14, "Voronoi_volume_A3": 18.0}, "top_over_its_two_ends_eV": {"r²SCAN": [1.6, 1.6]}, "top_over_the_lowest_form_eV": {"r²SCAN": 2.44}}, {"hop": 2, "between_forms": ["C", "B"], "atoms_that_move_A": [["Ru", 2.83]], "Ru_at_the_top": {"height_A": 3.2, "neighbours_A": {"Al": [2.36, 2.37, 2.42, 2.42]}, "next_atom_beyond_those_A": 3.22, "Voronoi_volume_A3": 17.1, "Bader_charge_e": -1.59}, "top_over_its_two_ends_eV": {"r²SCAN": [1.73, 1.97]}, "top_over_the_lowest_form_eV": {"r²SCAN": 2.56}}, {"hop": 3, "between_forms": ["F", "G"], "atoms_that_move_A": [["Pd", 3.89]], "Pd_at_the_top": {"height_A": 0.02, "neighbours_A": {"Al": [2.3, 2.3, 2.39, 2.39]}, "next_atom_beyond_those_A": 2.83, "Voronoi_volume_A3": 16.1}, "top_over_its_two_ends_eV": {"r²SCAN": [2.75, 2.68]}, "top_over_the_lowest_form_eV": {"r²SCAN": 3.89}}, {"hop": 4, "between_forms": ["one that isn't listed", "one that isn't listed"], "atoms_that_move_A": [["Ru", 3.02]], "Ru_at_the_top": {"height_A": 3.75, "neighbours_A": {"Al": [2.36, 2.37, 2.38, 2.38]}, "next_atom_beyond_those_A": 3.24, "Voronoi_volume_A3": 17.8, "Bader_charge_e": -1.56}, "top_over_the_lowest_form_eV": {"r²SCAN": 3.94}}, {"hop": 5, "between_forms": ["one that isn't listed", "one that isn't listed"], "atoms_that_move_A": [["Ru", 3.07]], "Ru_at_the_top": {"height_A": 3.16, "neighbours_A": {"Al": [2.36, 2.37, 2.37, 2.37]}, "next_atom_beyond_those_A": 3.22, "Voronoi_volume_A3": 17.7, "Bader_charge_e": -1.59}, "top_over_the_lowest_form_eV": {"r²SCAN": 3.95}}, {"hop": 6, "between_forms": ["D", "E"], "atoms_that_move_A": [["Ru", 3.07]], "Ru_at_the_top": {"height_A": 3.18, "neighbours_A": {"Al": [2.36, 2.36, 2.37, 2.37]}, "next_atom_beyond_those_A": 3.23, "Voronoi_volume_A3": 17.6, "Bader_charge_e": -1.6}, "top_over_its_two_ends_eV": {"r²SCAN": [3.0, 2.93]}, "top_over_the_lowest_form_eV": {"r²SCAN": 4.02}}], "lowest_route_along_[001]": {"hops_in_a_repeat": 5, "repeat_A": {"[001]": 2.98, "[1-30]": 0.0}, "highest_hop": 2, "migration_barrier_eV": {"r²SCAN": 2.56, "PBEsol": 2.56, "RPBE": 2.31}}, "lowest_route_along_[1-30]": {"highest_hop": 6, "migration_barrier_eV": {"r²SCAN": 4.02, "PBEsol": 3.81, "RPBE": 3.57}}}], "result": {"in the perfect crystal": {"migration_barrier_eV": {"r²SCAN": 2.23, "PBEsol": 2.3, "RPBE": 2.06}}, "along [001]": {"migration_barrier_eV": {"r²SCAN": 2.56, "PBEsol": 2.56, "RPBE": 2.31}}, "along [1-30]": {"migration_barrier_eV": {"r²SCAN": 4.02, "PBEsol": 3.81, "RPBE": 3.57}}, "segregation_energy_eV_negative_if_bound": {"r²SCAN": -0.87, "PBEsol": -0.84, "RPBE": -0.81}, "easiest_top_over_the_lowest_state_in_the_perfect_crystal_eV": {"r²SCAN": 1.69, "PBEsol": 1.72, "RPBE": 1.5}, "easiest_direction_less_the_perfect_crystal_eV": {"r²SCAN": 0.33, "PBEsol": 0.26, "RPBE": 0.25}, "agreement": "The methods agree on the sign. In r²SCAN, PBEsol and RPBE the migration barrier is higher along the boundary. They span 0.08 eV, or 24% of the largest.", "with_the_segregation_energy_counted": {"about": "That difference plus the segregation energy is the change in the activation energy of the flux that this defect carries, while it's dilute and in equilibrium with the perfect crystal. A strongly bound one soon fills its sites, and then gains less. Another defect may carry more.", "easiest_direction_less_the_perfect_crystal_eV": {"r²SCAN": -0.54, "PBEsol": -0.58, "RPBE": -0.56}, "agreement": "The methods agree on the sign. In r²SCAN, PBEsol and RPBE that flux has a lower activation energy along the boundary. They span 0.04 eV, or 7% of the largest."}, "log10_rates": {"about": "The common logarithm of (kT/h) exp(−E/kT), per second, with that migration barrier as E. The prefactor is assumed, and entropies and correlation are left out, so it may be off by a few powers of ten. It's for a defect that is already there.", "at_100_C": {"easiest direction": {"r²SCAN": -21.7, "PBEsol": -21.7, "RPBE": -18.3, "spread": 3.4}, "perfect crystal": {"r²SCAN": -17.2, "PBEsol": -18.2, "RPBE": -14.9, "spread": 3.3}}, "at_400_C": {"easiest direction": {"r²SCAN": -6.0, "PBEsol": -6.0, "RPBE": -4.1, "spread": 1.9}, "perfect crystal": {"r²SCAN": -3.5, "PBEsol": -4.1, "RPBE": -2.3, "spread": 1.8}}}}, "structures": {"of": "Pd in place of Ru, with one Ru vacancy, at the boundary, relaxed in r²SCAN", "cell_A": [[8.9491, 0.0, 0.0], [0.0, 9.4332, 0.0], [0.0, 0.0, 25.0331]], "boundary_at_z_A": 12.52, "symbols": "Al Al Al Al Al Al Al Al Al Al Al Al Ru Ru Ru Ru Ru Ru Ru Ru Ru Ru Ru Ru Al Al Al Al Al Al Al Al Al Al Al Al Al Al Al Al Al Al Al Al Al Al Al Al Al Al Al Al Al Al Al Al Al Al Al Al Al Al Al Al Al Al Al Al Al Al Al Al Al Al Al Al Al Al Al Al Al Al Al Al Al Al Al Al Al Al Ru Ru Ru Ru Ru Ru Ru Ru Ru Ru Ru Ru Ru Ru Ru Ru Ru Ru Ru Ru Ru Ru Ru Ru Ru Ru Ru Ru Ru Ru Ru Ru Ru Ru Ru Ru Ru Ru Ru Ru Ru Ru Ru Ru Ru Ru Ru Ru Ru Ru Ru Ru Ru Ru Ru Ru Ru Ru Ru Ru Ru Ru Ru Ru Pd", "lowest_form_A": [[0.0, 4.1, 0.86], [0.0, 0.98, 1.96], [0.0, 8.63, 23.53], [0.0, 1.79, 24.47], [2.98, 4.1, 0.86], [2.98, 0.98, 1.96], [2.98, 8.63, 23.53], [2.98, 1.79, 24.47], [5.97, 4.1, 0.86], [5.97, 0.98, 1.96], [5.97, 8.63, 23.53], [5.97, 1.79, 24.47], [1.49, 8.68, 0.61], [1.49, 5.92, 1.69], [1.49, 3.82, 23.87], [0.0, 6.54, 24.73], [4.47, 8.68, 0.61], [4.47, 5.92, 1.69], [4.47, 3.82, 23.87], [2.98, 6.54, 24.73], [7.46, 8.68, 0.61], [7.46, 5.92, 1.69], [7.46, 3.82, 23.87], [5.97, 6.54, 24.73], [0.0, 7.76, 2.64], [0.0, 4.83, 3.63], [0.0, 2.05, 4.54], [0.0, 8.59, 5.56], [0.0, 5.83, 6.39], [0.0, 2.94, 7.42], [0.0, 0.19, 8.33], [0.0, 6.68, 9.34], [0.0, 3.95, 10.21], [0.0, 1.09, 11.17], [0.0, 7.78, 12.0], [0.02, 5.26, 13.29], [0.01, 8.36, 14.52], [-0.03, 1.59, 14.95], [-0.03, 4.58, 16.06], [0.0, 7.36, 17.06], [-0.03, 0.79, 18.08], [-0.04, 3.61, 18.9], [0.0, 6.5, 19.9], [0.0, 9.29, 20.82], [0.0, 2.81, 21.8], [0.0, 5.47, 22.53], [2.98, 7.76, 2.64], [2.98, 4.83, 3.63], [2.99, 2.06, 4.55], [2.98, 8.59, 5.56], [2.97, 5.83, 6.4], [2.99, 2.95, 7.41], [2.99, 0.17, 8.32], [2.96, 6.69, 9.31], [2.98, 4.03, 10.02], [2.97, 0.86, 11.03], [2.96, 7.75, 11.98], [2.97, 5.32, 13.36], [3.01, 8.37, 14.51], [2.96, 1.59, 15.04], [2.96, 4.58, 16.1], [2.97, 7.36, 17.06], [3.01, 0.79, 18.08], [3.02, 3.61, 18.9], [2.99, 6.49, 19.89], [2.98, 9.3, 20.81], [2.98, 2.8, 21.8], [2.98, 5.47, 22.53], [5.96, 7.76, 2.64], [5.97, 4.83, 3.63], [5.96, 2.06, 4.55], [5.96, 8.59, 5.56], [5.98, 5.83, 6.4], [5.96, 2.95, 7.41], [5.97, 0.17, 8.32], [5.99, 6.69, 9.31], [5.98, 4.03, 10.02], [5.99, 0.86, 11.02], [5.99, 7.75, 11.97], [5.97, 5.32, 13.36], [5.93, 8.37, 14.5], [6.02, 1.61, 15.09], [6.03, 4.54, 16.1], [5.97, 7.35, 17.05], [5.98, 0.84, 18.06], [5.97, 3.59, 18.86], [5.96, 6.49, 19.9], [5.97, 9.3, 20.82], [5.97, 2.81, 21.81], [5.96, 5.48, 22.53], [1.49, 2.97, 2.56], [1.49, 0.12, 3.69], [1.49, 6.74, 4.5], [1.49, 3.9, 5.5], [1.49, 1.09, 6.44], [1.49, 7.68, 7.42], [1.46, 4.87, 8.28], [1.5, 2.06, 9.36], [1.46, 8.59, 10.19], [1.51, 5.73, 11.33], [1.54, 0.39, 13.1], [1.5, 3.46, 14.15], [1.49, 6.41, 15.06], [1.49, 9.31, 16.2], [1.49, 5.48, 17.97], [1.49, 8.34, 18.96], [1.49, 1.78, 19.89], [1.49, 4.58, 20.75], [1.49, 7.43, 21.87], [1.49, 0.95, 22.69], [4.47, 2.97, 2.56], [4.47, 0.12, 3.69], [4.47, 6.74, 4.5], [4.47, 3.91, 5.5], [4.47, 1.09, 6.45], [4.47, 7.67, 7.42], [4.48, 4.9, 8.26], [4.48, 2.07, 9.41], [4.48, 8.54, 10.19], [4.47, 5.66, 11.36], [3.14, 2.96, 12.2], [4.48, 0.72, 13.12], [4.47, 3.47, 14.3], [4.48, 6.39, 15.07], [4.47, 9.29, 16.21], [4.46, 2.65, 16.97], [4.48, 5.5, 17.97], [4.49, 8.34, 18.95], [4.48, 1.78, 19.92], [4.48, 4.58, 20.76], [4.47, 7.43, 21.86], [4.47, 0.94, 22.7], [7.46, 2.97, 2.56], [7.46, 0.12, 3.7], [7.46, 6.74, 4.5], [7.46, 3.9, 5.5], [7.46, 1.09, 6.44], [7.46, 7.68, 7.42], [7.49, 4.87, 8.28], [7.45, 2.06, 9.36], [7.49, 8.59, 10.19], [7.44, 5.72, 11.34], [5.79, 2.96, 12.19], [7.42, 0.38, 13.09], [7.46, 3.46, 14.09], [7.46, 6.42, 15.02], [7.46, 9.28, 16.2], [7.5, 2.64, 16.96], [7.46, 5.51, 17.98], [7.45, 8.33, 18.96], [7.46, 1.77, 19.92], [7.45, 4.59, 20.76], [7.46, 7.43, 21.87], [7.46, 0.94, 22.7], [1.48, 2.65, 16.99]], "top_of_the_easiest_route_A": [[0.0, 4.1, 0.86], [0.0, 0.98, 1.96], [0.0, 8.63, 23.53], [0.0, 1.79, 24.47], [2.98, 4.1, 0.86], [2.98, 0.98, 1.96], [2.98, 8.63, 23.53], [2.98, 1.79, 24.47], [5.97, 4.1, 0.86], [5.97, 0.98, 1.96], [5.97, 8.63, 23.53], [5.97, 1.79, 24.47], [1.49, 8.68, 0.61], [1.49, 5.92, 1.69], [1.49, 3.82, 23.87], [0.0, 6.54, 24.73], [4.47, 8.68, 0.61], [4.47, 5.92, 1.69], [4.47, 3.82, 23.87], [2.98, 6.54, 24.73], [7.46, 8.68, 0.61], [7.46, 5.92, 1.69], [7.46, 3.82, 23.87], [5.97, 6.54, 24.73], [0.0, 7.74, 2.64], [0.0, 4.81, 3.62], [0.0, 2.03, 4.54], [-0.0, 8.54, 5.56], [-0.0, 5.77, 6.4], [0.0, 2.9, 7.38], [0.0, 0.08, 8.29], [0.0, 6.6, 9.34], [0.0, 3.95, 10.05], [0.0, 0.82, 10.98], [-0.0, 7.66, 11.97], [0.04, 5.26, 13.35], [0.01, 8.46, 14.46], [-0.03, 1.64, 15.07], [-0.02, 4.66, 16.13], [0.01, 7.43, 17.04], [-0.03, 0.85, 18.07], [-0.04, 3.63, 18.9], [0.0, 6.58, 19.95], [-0.0, 9.35, 20.81], [-0.0, 2.82, 21.78], [0.0, 5.48, 22.53], [2.98, 7.74, 2.64], [2.98, 4.81, 3.62], [2.98, 2.03, 4.54], [2.98, 8.54, 5.56], [2.99, 5.77, 6.4], [2.98, 2.9, 7.38], [2.98, 0.09, 8.3], [2.99, 6.6, 9.33], [2.97, 3.87, 10.1], [2.97, 0.89, 11.01], [3.01, 7.68, 11.98], [3.09, 5.23, 13.47], [2.98, 8.37, 14.5], [2.98, 1.54, 14.86], [2.8, 4.81, 16.2], [2.97, 7.46, 17.1], [3.02, 0.84, 18.06], [3.02, 3.67, 18.9], [3.0, 6.54, 19.9], [2.97, 9.32, 20.82], [2.97, 2.83, 21.81], [2.98, 5.48, 22.53], [5.97, 7.74, 2.64], [5.96, 4.81, 3.62], [5.97, 2.03, 4.54], [5.97, 8.54, 5.56], [5.96, 5.77, 6.4], [5.97, 2.9, 7.38], [5.97, 0.09, 8.3], [5.96, 6.59, 9.34], [5.98, 3.87, 10.11], [5.98, 0.88, 11.0], [5.94, 7.66, 11.98], [5.83, 5.23, 13.46], [5.98, 8.37, 14.49], [6.04, 1.55, 14.91], [6.18, 4.81, 16.2], [5.98, 7.45, 17.09], [5.96, 0.89, 18.02], [5.96, 3.65, 18.83], [5.95, 6.54, 19.91], [5.98, 9.31, 20.82], [5.98, 2.83, 21.82], [5.96, 5.49, 22.53], [1.49, 2.96, 2.55], [1.49, 0.1, 3.69], [1.49, 6.71, 4.5], [1.49, 3.87, 5.49], [1.49, 1.03, 6.43], [1.49, 7.6, 7.42], [1.5, 4.81, 8.29], [1.48, 1.97, 9.3], [1.5, 8.49, 10.19], [1.53, 5.62, 11.39], [0.06, 2.9, 12.22], [1.47, 0.63, 13.08], [1.51, 3.46, 14.29], [1.48, 6.48, 15.01], [1.5, 9.37, 16.18], [1.45, 5.57, 18.04], [1.49, 8.39, 18.96], [1.51, 1.82, 19.86], [1.49, 4.62, 20.75], [1.49, 7.45, 21.88], [1.49, 0.96, 22.69], [4.47, 2.96, 2.54], [4.47, 0.1, 3.69], [4.47, 6.71, 4.5], [4.47, 3.87, 5.49], [4.47, 1.03, 6.43], [4.48, 7.6, 7.42], [4.48, 4.8, 8.3], [4.48, 1.97, 9.3], [4.48, 8.5, 10.18], [4.47, 5.57, 11.37], [3.26, 2.91, 12.41], [4.49, 0.3, 13.02], [4.49, 3.23, 15.72], [4.48, 6.44, 15.18], [4.48, 9.43, 16.15], [4.48, 5.55, 17.96], [4.49, 8.4, 18.96], [4.48, 1.81, 19.92], [4.48, 4.59, 20.76], [4.47, 7.45, 21.87], [4.47, 0.96, 22.69], [7.46, 2.96, 2.55], [7.46, 0.1, 3.69], [7.46, 6.71, 4.5], [7.46, 3.87, 5.49], [7.46, 1.03, 6.43], [7.46, 7.6, 7.42], [7.45, 4.81, 8.29], [7.47, 1.97, 9.31], [7.45, 8.48, 10.19], [7.43, 5.61, 11.42], [5.66, 2.9, 12.41], [7.49, 0.63, 13.07], [7.45, 3.49, 14.2], [7.48, 6.48, 14.96], [7.46, 9.32, 16.18], [7.42, 2.72, 16.94], [7.5, 5.6, 18.05], [7.45, 8.39, 18.96], [7.42, 1.82, 19.89], [7.45, 4.62, 20.76], [7.46, 7.45, 21.88], [7.46, 0.96, 22.7], [1.54, 2.7, 17.0]]}, "run_times": ["search for forms and paths on the learned potential PET-MAD (155 atoms): 4,201 s on 16 vCPUs (AMD EPYC).", "r²SCAN relaxations of forms, paths and saddles in the DFT code, 23 runs (155 atoms): 18 to 107 s each on one H100.", "force constants on the learned potential PET-MAD, from which DFT's optimiser starts, 19 runs (155 atoms): 37 to 241 s each on 8 vCPUs (AMD EPYC, Intel Xeon).", "search for forms and paths on the learned potential PET-MAD, 19 runs (127 to 155 atoms): 3 to 1,055 s each on 8 vCPUs (AMD EPYC, Intel Xeon).", "r²SCAN single point, with a search for lower electronic states, in the DFT code, 21 runs (127 to 155 atoms): 33 to 62 s each on one H100.", "PBEsol stresses of the perfect crystal, for its lattice, in the DFT code (2 atoms): 5 s on 16 vCPUs (AMD EPYC).", "PBEsol single point, with a search for lower electronic states, in the DFT code, 6 runs (127 to 155 atoms): 20 to 27 s each on one H100.", "RPBE stresses of the perfect crystal, for its lattice, in the DFT code (2 atoms): 5 s on 16 vCPUs (AMD EPYC).", "RPBE single point, with a search for lower electronic states, in the DFT code, 6 runs (127 to 155 atoms): 19 to 27 s each on one H100.", "r²SCAN single point, with a search for lower electronic states, in the DFT code, 2 runs (128 to 156 atoms): 28 to 42 s each on one H200.", "PBEsol single point, with a search for lower electronic states, in the DFT code, 2 runs (128 to 156 atoms): 17 to 23 s each on one H200.", "RPBE single point, with a search for lower electronic states, in the DFT code, 2 runs (128 to 156 atoms): 17 to 27 s each on one H200.", "r²SCAN relaxations of forms, paths and saddles in the DFT code, 12 runs (127 atoms): 202 to 714 s each on 8 vCPUs (AMD EPYC 9755)."]}